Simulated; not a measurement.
{"material": "monolayer MoSe₂ on Sb(0001)", "family": "contacts to monolayer semiconductors", "design": {"channel": "MoSe2", "contact": "Sb", "face": null}, "system": "monolayer MoSe₂ on Sb(0001)", "channel": "MoSe₂", "contact": "Sb", "contact_structure": "arsenic type", "contact_face": "(0001)", "method": "One unstrained sheet on a slab of the contact, relaxed in r²SCAN+rVV10 by our DFT code, with 0.1 eV of Gaussian smearing, from a structure that the learned potential PET-MAD had chosen and relaxed. The free sheet's HSE06 band edges, with spin–orbit shifts from r²SCAN in VASP, are placed by the electrostatic potential at the sheet's innermost atoms. The values are the cells' weighted mean.", "check_against_measurements": {"summary": "Against published spectra of 18 monolayers on clean conductors (such as those of Bruix et al.), hole barriers were 0.20 eV off (root mean square, and 0.64 at worst), and the change from one channel to another 0.13 eV off, while three monolayer transistors' electron barriers (Xing et al. and Liu et al.) were 0.16 to 0.63 eV under the calculated ones. The change from one contact to another is much less sure: in those spectra it was 0.23 eV off, no better than predicting no change (0.20), and in devices, mostly of thicker flakes that were calculated as one sheet, it was 0.34 eV off against 0.42, a gain that rests on one laboratory's series, with only 5 of 14 large calculated changes measured at half their size or more. One more measured contact gave no result, as its relaxation didn't settle. A later comparison, with one spectrum each of MoSSe, WSSe, PtTe₂, phosphorene, arsenene and PbI₂ (such as that of Sakano et al.), was worse: their hole barriers were 0.38 eV off (0.73 for phosphorene), and a change of channel 0.41 eV, against 0.73 for predicting none. Beyond those, only the dichalcogenides of Mo and W, PtSe₂, InSe and GaSe were compared. The other properties, the metallic compounds and most of the other contacts weren't.", "properties": {"electron barrier": {"bar": "missed, with an error of 0.23 eV in a change of contact in spectra, against 0.20 for predicting no change, though it met the bar in devices and, over all the spectra, for a change of channel", "least_change_taken_as_resolved": "0.45 eV"}, "hole barrier": {"bar": "missed, with an error of 0.23 eV in a change of contact in spectra, against 0.20 for predicting no change, though it met the bar in devices and, over all the spectra, for a change of channel", "least_change_taken_as_resolved": "0.45 eV"}}, "failed": {"a barrier's change between two contacts, against spectra": "an error in a change of 0.23 eV, against a bar of 0.40 and 0.20 for predicting no change, though it beat that against devices"}}, "limits": "This is an ideal, clean and static contact to an undoped sheet, unlike a metal that is evaporated straight onto one. The free sheet's edges are moved rigidly, which leaves out the contact's screening of the gap and the mixing of their states. Barriers read from transistors can be far lower. Only Fe, Co and Ni have spin, and no charge density wave is looked for. The sheet can shift one thin slab's work function by up to about 0.3 eV.", "definitions": "The electron barrier is the sheet's conduction edge less the Fermi level, and the hole barrier the Fermi level less its valence edge. The spacing is between the two facing planes of atoms. The work of separation parts the two without letting either relax.", "free_sheet": {"lattice_A": [3.304, 3.304], "ionisation_energy_eV": 5.622, "electron_affinity_eV": 3.817}, "values": {"electron_barrier_eV": 0.384, "hole_barrier_eV": 1.421, "work_function_of_slab_underside_eV": 4.225, "vacuum_level_change_on_adding_sheet_eV": -0.018, "rigid_work_of_separation_J_per_m2": 0.266, "spacing_between_outer_planes_A": 3.473}, "cells": [{"contact_thickness": "6 planes", "contact_strains": [-0.0004, -0.0004], "area_A2": 113.42, "weight": 0.5, "values": {"electron_barrier_eV": 0.369, "hole_barrier_eV": 1.436, "work_function_of_slab_underside_eV": 4.207, "vacuum_level_change_on_adding_sheet_eV": -0.015, "rigid_work_of_separation_J_per_m2": 0.264, "spacing_between_outer_planes_A": 3.48}, "largest_force_eV_per_A": 0.023, "structure_from_learned_potential": {"cell_A": [[0.0, 11.444, 0.0], [-9.911, -5.722, 0.0], [0.0, 0.0, 30.022]], "symbols": ["Mo", "Se", "Se", "Mo", "Se", "Se", "Mo", "Se", "Se", "Mo", "Se", "Se", "Mo", "Se", "Se", "Mo", "Se", "Se", "Mo", "Se", "Se", "Mo", "Se", "Se", "Mo", "Se", "Se", "Mo", "Se", "Se", "Mo", "Se", "Se", "Mo", "Se", "Se", "Sb", "Sb", "Sb", "Sb", "Sb", "Sb", "Sb", "Sb", "Sb", "Sb", "Sb", "Sb", "Sb", "Sb", "Sb", "Sb", "Sb", "Sb", "Sb", "Sb", "Sb", "Sb", "Sb", "Sb", "Sb", "Sb", "Sb", "Sb", "Sb", "Sb", "Sb", "Sb", "Sb", "Sb", "Sb", "Sb", "Sb", "Sb", "Sb", "Sb", "Sb", "Sb"], "positions_A": [[-10.916, 2.862, 21.369], [-10.913, 4.783, 22.998], [-10.921, 4.747, 19.684], [-7.608, 2.863, 21.338], [-7.611, 4.771, 22.984], [-7.611, 4.763, 19.671], [-9.263, 5.721, 21.324], [-9.252, 7.625, 22.983], [-9.26, 7.635, 19.668], [-10.906, 8.581, 21.339], [-10.902, 10.478, 23.016], [-10.902, 10.507, 19.716], [-5.954, 5.715, 21.328], [-5.963, 7.621, 22.987], [-5.943, 7.621, 19.674], [-7.604, 8.582, 21.323], [-7.592, 10.482, 22.992], [-7.616, 10.503, 19.679], [-9.253, 11.447, 21.363], [-9.25, 13.357, 23.015], [-9.278, 13.353, 19.714], [-2.649, 5.714, 21.371], [-2.661, 7.628, 23.022], [-2.642, 7.611, 19.724], [-4.306, 8.577, 21.345], [-4.306, 10.493, 22.988], [-4.302, 10.474, 19.674], [-5.954, 11.444, 21.326], [-5.953, 13.347, 22.984], [-5.96, 13.357, 19.669], [-2.655, 11.441, 21.329], [-2.653, 13.347, 22.986], [-2.641, 13.352, 19.673], [-4.301, 14.3, 21.329], [-4.316, 16.198, 22.999], [-4.278, 16.214, 19.688], [0.008, 0.011, 16.243], [-1.436, 4.061, 16.233], [-4.253, 0.816, 16.241], [-7.079, -2.463, 16.245], [-2.842, 8.2, 16.226], [-5.684, 4.899, 16.243], [-8.472, 1.62, 16.227], [-6.127, 2.45, 14.72], [-7.552, 6.538, 14.725], [-0.462, 8.993, 14.743], [-3.316, 5.721, 14.746], [-8.973, -0.835, 14.74], [-1.894, 1.616, 14.724], [-4.735, -1.628, 14.722], [-8.023, 4.087, 12.401], [-9.439, -3.27, 12.401], [-2.36, -0.817, 12.401], [-5.192, 7.357, 12.401], [-0.944, 6.54, 12.401], [-3.776, 3.27, 12.401], [-6.607, 0.0, 12.401], [-4.248, 0.817, 10.896], [-5.663, 4.905, 10.896], [-8.495, 1.635, 10.896], [-1.416, 4.087, 10.896], [-7.079, -2.452, 10.896], [-9.911, 5.722, 10.896], [-2.832, 8.174, 10.896], [-6.135, 2.452, 8.503], [-7.551, 6.54, 8.503], [-0.472, 8.992, 8.503], [-3.304, 5.722, 8.503], [-8.967, -0.817, 8.503], [-1.888, 1.635, 8.503], [-4.72, -1.635, 8.503], [-2.36, -0.817, 7.0], [-3.776, 3.27, 7.0], [-6.607, 0.0, 7.0], [-9.439, -3.27, 7.0], [-5.192, 7.357, 7.0], [-8.023, 4.087, 7.0], [-0.944, 6.54, 7.0]]}, "structure_after_dft": {"cell_A": [[0.0, 11.444, 0.0], [-9.911, -5.722, 0.0], [0.0, 0.0, 30.022]], "symbols": ["Mo", "Se", "Se", "Mo", "Se", "Se", "Mo", "Se", "Se", "Mo", "Se", "Se", "Mo", "Se", "Se", "Mo", "Se", "Se", "Mo", "Se", "Se", "Mo", "Se", "Se", "Mo", "Se", "Se", "Mo", "Se", "Se", "Mo", "Se", "Se", "Mo", "Se", "Se", "Sb", "Sb", "Sb", "Sb", "Sb", "Sb", "Sb", "Sb", "Sb", "Sb", "Sb", "Sb", "Sb", "Sb", "Sb", "Sb", "Sb", "Sb", "Sb", "Sb", "Sb", "Sb", "Sb", "Sb", "Sb", "Sb", "Sb", "Sb", "Sb", "Sb", "Sb", "Sb", "Sb", "Sb", "Sb", "Sb", "Sb", "Sb", "Sb", "Sb", "Sb", "Sb"], "positions_A": [[-10.915, 2.86, 21.385], [-10.911, 4.789, 23.006], [-10.919, 4.746, 19.692], [-7.609, 2.862, 21.344], [-7.609, 4.773, 22.99], [-7.61, 4.762, 19.669], [-9.26, 5.723, 21.329], [-9.249, 7.628, 22.987], [-9.259, 7.635, 19.665], [-10.904, 8.585, 21.343], [-10.9, 10.476, 23.03], [-10.903, 10.512, 19.721], [-5.953, 5.716, 21.333], [-5.962, 7.622, 22.993], [-5.942, 7.623, 19.672], [-7.602, 8.582, 21.327], [-7.588, 10.481, 23.0], [-7.619, 10.505, 19.682], [-9.254, 11.449, 21.375], [-9.246, 13.359, 23.031], [-9.28, 13.353, 19.721], [-2.646, 5.717, 21.385], [-2.662, 7.631, 23.038], [-2.64, 7.612, 19.732], [-4.302, 8.577, 21.353], [-4.304, 10.495, 22.995], [-4.301, 10.474, 19.675], [-5.952, 11.444, 21.33], [-5.95, 13.348, 22.99], [-5.96, 13.356, 19.67], [-2.653, 11.444, 21.335], [-2.651, 13.35, 22.992], [-2.641, 13.354, 19.671], [-4.3, 14.302, 21.333], [-4.317, 16.198, 23.008], [-4.277, 16.217, 19.692], [0.018, 0.01, 16.218], [-1.429, 4.059, 16.198], [-4.247, 0.822, 16.22], [-7.081, -2.459, 16.221], [-2.84, 8.204, 16.188], [-5.679, 4.911, 16.216], [-8.464, 1.627, 16.198], [-6.117, 2.459, 14.684], [-7.549, 6.546, 14.685], [-0.454, 9.0, 14.701], [-3.312, 5.725, 14.704], [-8.968, -0.83, 14.699], [-1.889, 1.613, 14.686], [-4.738, -1.618, 14.686], [-8.023, 4.087, 12.371], [-9.439, -3.27, 12.371], [-2.36, -0.817, 12.371], [-5.192, 7.357, 12.371], [-0.944, 6.54, 12.371], [-3.776, 3.27, 12.371], [-6.607, 0.0, 12.371], [-4.248, 0.817, 10.877], [-5.663, 4.905, 10.877], [-8.495, 1.635, 10.877], [-1.416, 4.087, 10.877], [-7.079, -2.452, 10.877], [-9.911, 5.722, 10.877], [-2.832, 8.174, 10.877], [-6.135, 2.452, 8.557], [-7.551, 6.54, 8.557], [-0.472, 8.992, 8.557], [-3.304, 5.722, 8.557], [-8.967, -0.817, 8.557], [-1.888, 1.635, 8.557], [-4.72, -1.635, 8.557], [-2.36, -0.817, 7.047], [-3.776, 3.27, 7.047], [-6.607, 0.0, 7.047], [-9.439, -3.27, 7.047], [-5.192, 7.357, 7.047], [-8.023, 4.087, 7.047], [-0.944, 6.54, 7.047]]}}, {"contact_thickness": "8 planes", "contact_strains": [-0.0004, -0.0004], "area_A2": 113.42, "weight": 0.5, "values": {"electron_barrier_eV": 0.399, "hole_barrier_eV": 1.406, "work_function_of_slab_underside_eV": 4.243, "vacuum_level_change_on_adding_sheet_eV": -0.021, "rigid_work_of_separation_J_per_m2": 0.267, "spacing_between_outer_planes_A": 3.466}, "largest_force_eV_per_A": 0.011, "structure_from_learned_potential": {"cell_A": [[0.0, 11.444, 0.0], [-9.911, -5.722, 0.0], [0.0, 0.0, 33.924]], "symbols": ["Mo", "Se", "Se", "Mo", "Se", "Se", "Mo", "Se", "Se", "Mo", "Se", "Se", "Mo", "Se", "Se", "Mo", "Se", "Se", "Mo", "Se", "Se", "Mo", "Se", "Se", "Mo", "Se", "Se", "Mo", "Se", "Se", "Mo", "Se", "Se", "Mo", "Se", "Se", "Sb", "Sb", "Sb", "Sb", "Sb", "Sb", "Sb", "Sb", "Sb", "Sb", "Sb", "Sb", "Sb", "Sb", "Sb", "Sb", "Sb", "Sb", "Sb", "Sb", "Sb", "Sb", "Sb", "Sb", "Sb", "Sb", "Sb", "Sb", "Sb", "Sb", "Sb", "Sb", "Sb", "Sb", "Sb", "Sb", "Sb", "Sb", "Sb", "Sb", "Sb", "Sb", "Sb", "Sb", "Sb", "Sb", "Sb", "Sb", "Sb", "Sb", "Sb", "Sb", "Sb", "Sb", "Sb", "Sb"], "positions_A": [[-10.908, 2.851, 25.272], [-10.904, 4.772, 26.9], [-10.912, 4.736, 23.587], [-7.599, 2.852, 25.24], [-7.602, 4.76, 26.887], [-7.603, 4.752, 23.574], [-9.254, 5.71, 25.228], [-9.243, 7.615, 26.885], [-9.251, 7.624, 23.571], [-10.898, 8.57, 25.241], [-10.894, 10.466, 26.919], [-10.893, 10.496, 23.618], [-5.946, 5.704, 25.231], [-5.954, 7.61, 26.889], [-5.934, 7.61, 23.576], [-7.596, 8.571, 25.226], [-7.583, 10.47, 26.895], [-7.608, 10.493, 23.582], [-9.244, 11.436, 25.266], [-9.242, 13.346, 26.918], [-9.27, 13.342, 23.618], [-2.64, 5.702, 25.274], [-2.653, 7.618, 26.924], [-2.633, 7.6, 23.626], [-4.297, 8.566, 25.248], [-4.297, 10.481, 26.89], [-4.294, 10.463, 23.577], [-5.946, 11.434, 25.228], [-5.944, 13.336, 26.887], [-5.951, 13.346, 23.573], [-2.646, 11.43, 25.232], [-2.645, 13.336, 26.889], [-2.633, 13.341, 23.576], [-4.292, 14.289, 25.231], [-4.307, 16.188, 26.901], [-4.27, 16.203, 23.591], [0.008, 0.01, 20.144], [-1.437, 4.062, 20.134], [-4.253, 0.816, 20.142], [-7.079, -2.462, 20.146], [-2.842, 8.2, 20.126], [-5.683, 4.9, 20.144], [-8.472, 1.621, 20.128], [-6.127, 2.451, 18.618], [-7.552, 6.538, 18.622], [-0.462, 8.993, 18.639], [-3.316, 5.721, 18.642], [-8.973, -0.835, 18.637], [-1.894, 1.616, 18.622], [-4.735, -1.627, 18.62], [-8.023, 4.087, 16.307], [-9.439, -3.27, 16.307], [-2.36, -0.817, 16.307], [-5.192, 7.357, 16.307], [-0.944, 6.54, 16.307], [-3.776, 3.27, 16.307], [-6.607, 0.0, 16.307], [-4.248, 0.817, 14.805], [-5.663, 4.905, 14.805], [-8.495, 1.635, 14.805], [-1.416, 4.087, 14.805], [-7.079, -2.452, 14.805], [-9.911, 5.722, 14.805], [-2.832, 8.174, 14.805], [-6.135, 2.452, 12.386], [-7.551, 6.54, 12.386], [-0.472, 8.992, 12.386], [-3.304, 5.722, 12.386], [-8.967, -0.817, 12.386], [-1.888, 1.635, 12.386], [-4.72, -1.635, 12.386], [-2.36, -0.817, 10.882], [-3.776, 3.27, 10.882], [-6.607, 0.0, 10.882], [-9.439, -3.27, 10.882], [-5.192, 7.357, 10.882], [-8.023, 4.087, 10.882], [-0.944, 6.54, 10.882], [-4.248, 0.817, 8.507], [-5.663, 4.905, 8.507], [-8.495, 1.635, 8.507], [-1.416, 4.087, 8.507], [-7.079, -2.452, 8.507], [-9.911, 5.722, 8.507], [-2.832, 8.174, 8.507], [-0.472, 8.992, 7.0], [-1.888, 1.635, 7.0], [-4.72, -1.635, 7.0], [-7.551, 6.54, 7.0], [-3.304, 5.722, 7.0], [-6.135, 2.452, 7.0], [-8.967, -0.817, 7.0]]}, "structure_after_dft": {"cell_A": [[0.0, 11.444, 0.0], [-9.911, -5.722, 0.0], [0.0, 0.0, 33.924]], "symbols": ["Mo", "Se", "Se", "Mo", "Se", "Se", "Mo", "Se", "Se", "Mo", "Se", "Se", "Mo", "Se", "Se", "Mo", "Se", "Se", "Mo", "Se", "Se", "Mo", "Se", "Se", "Mo", "Se", "Se", "Mo", "Se", "Se", "Mo", "Se", "Se", "Mo", "Se", "Se", "Sb", "Sb", "Sb", "Sb", "Sb", "Sb", "Sb", "Sb", "Sb", "Sb", "Sb", "Sb", "Sb", "Sb", "Sb", "Sb", "Sb", "Sb", "Sb", "Sb", "Sb", "Sb", "Sb", "Sb", "Sb", "Sb", "Sb", "Sb", "Sb", "Sb", "Sb", "Sb", "Sb", "Sb", "Sb", "Sb", "Sb", "Sb", "Sb", "Sb", "Sb", "Sb", "Sb", "Sb", "Sb", "Sb", "Sb", "Sb", "Sb", "Sb", "Sb", "Sb", "Sb", "Sb", "Sb", "Sb"], "positions_A": [[-10.906, 2.852, 25.238], [-10.902, 4.778, 26.862], [-10.911, 4.735, 23.545], [-7.599, 2.852, 25.198], [-7.6, 4.763, 26.844], [-7.602, 4.752, 23.524], [-9.253, 5.712, 25.184], [-9.24, 7.617, 26.842], [-9.25, 7.625, 23.521], [-10.896, 8.574, 25.198], [-10.892, 10.466, 26.883], [-10.893, 10.5, 23.577], [-5.944, 5.706, 25.187], [-5.953, 7.611, 26.846], [-5.933, 7.613, 23.527], [-7.593, 8.573, 25.182], [-7.579, 10.471, 26.856], [-7.609, 10.495, 23.537], [-9.244, 11.438, 25.229], [-9.238, 13.349, 26.883], [-9.271, 13.343, 23.577], [-2.639, 5.705, 25.238], [-2.653, 7.62, 26.89], [-2.63, 7.601, 23.586], [-4.294, 8.566, 25.207], [-4.296, 10.484, 26.849], [-4.292, 10.465, 23.531], [-5.944, 11.434, 25.186], [-5.942, 13.338, 26.845], [-5.951, 13.346, 23.526], [-2.643, 11.433, 25.19], [-2.642, 13.339, 26.846], [-2.633, 13.344, 23.528], [-4.291, 14.292, 25.188], [-4.308, 16.188, 26.863], [-4.269, 16.206, 23.546], [0.014, 0.01, 20.089], [-1.432, 4.06, 20.067], [-4.249, 0.82, 20.087], [-7.082, -2.46, 20.09], [-2.843, 8.201, 20.059], [-5.678, 4.909, 20.086], [-8.466, 1.625, 20.067], [-6.12, 2.459, 18.552], [-7.55, 6.543, 18.558], [-0.457, 8.998, 18.572], [-3.314, 5.724, 18.57], [-8.97, -0.831, 18.566], [-1.89, 1.614, 18.553], [-4.738, -1.62, 18.554], [-8.023, 4.087, 16.265], [-9.439, -3.27, 16.265], [-2.36, -0.817, 16.265], [-5.192, 7.357, 16.265], [-0.944, 6.54, 16.265], [-3.776, 3.27, 16.265], [-6.607, 0.0, 16.265], [-4.248, 0.817, 14.761], [-5.663, 4.905, 14.761], [-8.495, 1.635, 14.761], [-1.416, 4.087, 14.761], [-7.079, -2.452, 14.761], [-9.911, 5.722, 14.761], [-2.832, 8.174, 14.761], [-6.135, 2.452, 12.466], [-7.551, 6.54, 12.466], [-0.472, 8.992, 12.466], [-3.304, 5.722, 12.466], [-8.967, -0.817, 12.466], [-1.888, 1.635, 12.466], [-4.72, -1.635, 12.466], [-2.36, -0.817, 10.963], [-3.776, 3.27, 10.963], [-6.607, 0.0, 10.963], [-9.439, -3.27, 10.963], [-5.192, 7.357, 10.963], [-8.023, 4.087, 10.963], [-0.944, 6.54, 10.963], [-4.248, 0.817, 8.654], [-5.663, 4.905, 8.654], [-8.495, 1.635, 8.654], [-1.416, 4.087, 8.654], [-7.079, -2.452, 8.654], [-9.911, 5.722, 8.654], [-2.832, 8.174, 8.654], [-0.472, 8.992, 7.142], [-1.888, 1.635, 7.142], [-4.72, -1.635, 7.142], [-7.551, 6.54, 7.142], [-3.304, 5.722, 7.142], [-6.135, 2.452, 7.142], [-8.967, -0.817, 7.142]]}}], "run_times": ["starting structure from the learned potential PET-MAD, 2 runs (78 to 92 atoms): 47 to 54 s each on 16 vCPUs (AMD EPYC).", "r²SCAN+rVV10 relaxation in our DFT code, 2 runs (78 to 92 atoms): 407 to 1,604 s each on 16 vCPUs (AMD EPYC).", "r²SCAN+rVV10 single point in our DFT code, 2 runs (78 to 92 atoms): 114 to 148 s each on 60 vCPUs (AMD EPYC).", "r²SCAN+rVV10 single points on the whole and its two parts in our DFT code, 2 runs (78 to 92 atoms): 118 to 245 s each on 16 vCPUs (AMD EPYC, Intel Xeon)."]}